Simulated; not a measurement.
{"formula": "La2Ag2SnSi", "space_group": "P3m1", "property": "plasma frequency and Fermi velocity", "method": {"name": "r²SCAN", "program": "The DFT code and BoltzTraP2 26.3.1", "known_error": "In our tests on 28 metals, its plasma frequencies missed the measured ones by 13% in the median and were mostly too high, most of all in the magnets Fe and FeSn, at 1.7 and 2.6 times the measured."}, "notes": ["BoltzTraP2 interpolated the bands from 423 irreducible k-points. The sums over the Fermi surface are at 300 K, without spin–orbit coupling. The plasma frequency is Drude's, unscreened. All electrons are taken to have one mean free path λ, which isn't calculated. Correlations that make electrons heavier are left out."], "caution": "Some of these results are doubtful; see the notes after them.", "values": {"plasma_frequency_eV": 1.23, "rms_fermi_velocity_1e5_m_per_s": 3.55, "resistivity_times_mean_free_path_1e-16_ohm_m2": 135, "lowest_plasma_frequency_eV": 0.73, "highest_plasma_frequency_eV": 1.42, "resistivity_times_mean_free_path_along_best_axis_1e-16_ohm_m2": 107, "resistivity_times_mean_free_path_along_worst_axis_1e-16_ohm_m2": 285}, "structure": {"cell": {"a": 4.653, "c": 8.102}, "sites": [["La", "1a", 0, 0, 0], ["La", "1a", 0, 0, 0.4822], ["Ag", "1b", "1/3", "2/3", 0.2293], ["Ag", "1c", "2/3", "1/3", 0.7137], ["Sn", "1b", "1/3", "2/3", 0.7669], ["Si", "1c", "2/3", "1/3", 0.269]], "relaxed_in": "r²SCAN", "starting_structure": "a calculated one from the Open Quantum Materials Database"}, "ground_state": {"method": "r²SCAN", "program": "dft", "energy_above_hull_meV_per_atom": 31, "magnetic_order": "none"}, "notes_on_the_results": {"notes": ["The plasma frequency is 1.42 eV in the ab plane and 0.73 along c, with a root mean square of 1.23. On their own k-mesh, these sums have 0.12 states per eV and atom at the Fermi level.", "The resistivity times λ is 107 × 10⁻¹⁶ Ω m² in the ab plane and 285 along c, with a harmonic mean of 135.", "In this method it has few carriers, whose number rests on a slight overlap of the bands, so these figures are only rough."]}, "run_times": {"this_property": ["r²SCAN single point with band energies, 2 runs (6 atoms, 375 k-points): 23 s (bands at 69 k-points) and 31 s (bands at 161 k-points) on 4 vCPUs (AMD EPYC).", "r²SCAN single point with band energies, 3 runs (6 atoms, 375 k-points): from 16 s (bands at 423 k-points) to 17 s (bands at 320 k-points) on 16 vCPUs (AMD EPYC), summing to 50 s.", "BoltzTraP2, band interpolation and Boltzmann transport, 3 runs (6 atoms, 5 bands): from 3 s (69 irreducible k-points) to 4 s (423 irreducible k-points) on 4 vCPUs (Intel Xeon), summing to 10 s.", "Together these used 18 vCPU-minutes."]}}